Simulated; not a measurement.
{"formula": "RbTiO(AsO4)", "space_group": "Pna2_1", "property": "relaxed structure and ground state", "method": {"name": "r²SCAN0", "program": "dft", "in_general": "The crystal is relaxed with density functional theory in a plane-wave PAW code, using r²SCAN0, a hybrid of r²SCAN with a quarter of exact exchange, with spin. DFT starts from a learned potential's guess (PET-MAD or PET-OMat) where that lies near the starting structure, and from the starting structure too where the guess goes far. A few collinear magnetic orders are tried wherever a moment survives, and the relaxation keeps the starting symmetry unless such an order lowers it. All this is at 0 K, for perfectly ordered crystals, without zero-point energy, spin–orbit coupling, a Hubbard U or long-range dispersion forces. Here r²SCAN relaxes each crystal first and searches its magnetic orders. r²SCAN0 then relaxes it again on a coarser k-mesh, and its energy is corrected to the usual mesh by the change that r²SCAN shows between the two. In HSE06, where we tested it, that leaves an error of about 2 meV per atom in an insulator, and up to 20 in a metal. Where both functionals give a crystal no moments and a gap of over 0.15 eV, and r²SCAN shows that the coarser mesh displaces its structure, that is corrected in the same way."}, "structure": {"cell": {"a": 13.189, "b": 6.653, "c": 10.691}, "sites": [["Rb", "4a", 0.1094, 0.1922, 0], ["Rb", "4a", 0.118, 0.7823, 0.2476], ["Ti", "4a", 0.1283, 0.5043, 0.5686], ["Ti", "4a", 0.2477, 0.7656, 0.8193], ["As", "4a", 0.0003, 0.3313, 0.3136], ["As", "4a", 0.18, 0.0062, 0.5609], ["O", "4a", 0.0112, 0.537, 0.6809], ["O", "4a", 0.0133, 0.491, 0.4307], ["O", "4a", 0.1004, 0.8194, 0.8348], ["O", "4a", 0.1044, 0.19, 0.293], ["O", "4a", 0.1084, 0.2058, 0.5928], ["O", "4a", 0.1103, 0.805, 0.5256], ["O", "4a", 0.218, 0.5613, 0.6828], ["O", "4a", 0.2182, 0.4496, 0.4334], ["O", "4a", 0.2421, 0.5446, 0.9387], ["O", "4a", 0.243, 0.4606, 0.1818]], "relaxed_in": "r²SCAN0", "starting_structure": "a measured one from the Crystallography Open Database", "before_relaxation": {"space_group": "Pna2_1", "cell": {"a": 13.26, "b": 6.677, "c": 10.766}, "sites": [["Rb", "4a", 0.1092, 0.1936, 0], ["Rb", "4a", 0.1171, 0.7824, 0.2474], ["Ti", "4a", 0.126, 0.5053, 0.5757], ["Ti", "4a", 0.2487, 0.7699, 0.8263], ["As", "4a", 0.0003, 0.3284, 0.3188], ["As", "4a", 0.1797, 0.005, 0.5642], ["O", "4a", 0.0106, 0.539, 0.686], ["O", "4a", 0.0122, 0.489, 0.4349], ["O", "4a", 0.1, 0.8235, 0.8382], ["O", "4a", 0.1052, 0.1877, 0.2965], ["O", "4a", 0.107, 0.2036, 0.5959], ["O", "4a", 0.1102, 0.8031, 0.5286], ["O", "4a", 0.2176, 0.5566, 0.6853], ["O", "4a", 0.2187, 0.4524, 0.4357], ["O", "4a", 0.2412, 0.5448, 0.9424], ["O", "4a", 0.2429, 0.459, 0.1844]]}}, "values": {"volume_Å3_per_atom": 14.66, "density_g_per_cm3": 4.08, "band_gap_eV": 6.07, "least_direct_gap_eV": 6.07, "magnetic_order": "none"}, "measured": ["Measured at 295 K: a = 13.260 Å, b = 6.677 Å and c = 10.766 Å (Nordborg et al., Acta Crystallographica C, 2000; COD 2010745). The relaxed volume is 1.6% smaller. In the measured cell, the relaxed fractional coordinates put every atom within 0.05 Å of its measured place."], "notes_on_the_results": {"notes": ["Relaxed RbTiO(AsO₄): space group Pna2_1, 64 atoms in the primitive cell, 14.66 Å³ per atom, 4.08 g/cm³", "Neighbours: Rb1 and Rb2 have 9 O at 2.76 to 3.41 Å [more O from 3.78 Å]. Ti1 and Ti2 have 6 O at 1.74 to 2.12 Å [TiO₆ octahedron, uneven bonds, angles 79 to 102°]. As1 and As2 have 4 O at 1.65 to 1.68 Å [AsO₄ tetrahedron, angles 105 to 113°]. O1, O2, O6 and O9 have 1 As at 1.65 to 1.68 Å, 1 Ti at 1.95 to 2.12 Å (As–O–Ti 127 to 132°) and 2 Rb at 2.76 to 3.26 Å. O3 has 1 As at 1.68 Å, 1 Ti at 1.98 Å (As–O–Ti 131°) and 1 Rb at 3.05 Å. O4 and O10 have 1 As at 1.67 to 1.68 Å, 1 Ti at 1.96 to 2.03 Å (As–O–Ti 129 to 131°) and 2 Rb (1 at 2.76 to 2.79 and 1 at 3.13 to 3.17 Å). O5 has 1 As at 1.67 Å, 1 Ti at 2.02 Å (As–O–Ti 133°) and 1 Rb at 3.41 Å. O7 has 2 Ti at 1.74 and 2.03 Å (141° apart) and 2 Rb at 2.93 and 3.12 Å. O8 has 2 Ti at 1.79 and 1.90 Å (144° apart) and 2 Rb at 2.88 and 3.25 Å. The shortest Rb–As distance is 3.45 Å, Ti–Ti 3.51 Å, Rb–Ti 3.75 Å and Rb–Rb 3.80 Å.", "Formation energy: −2.391 eV per atom, from bcc Rb (space group Im-3m), ω-Ti (space group P6/mmm; r²SCAN0 puts this form 25 meV per atom lower than hcp Ti), grey As (space group R-3m) and O₂ molecules.", "Magnetism: no moments.", "r²SCAN had relaxed the crystal to 14.95 Å³ per atom.", "Band gap (r²SCAN0): 6.07 eV, direct, at Γ. On this structure r²SCAN's gap is 3.76 eV, and direct."]}, "run_times": {"this_calculation": ["The learned potential PET-MAD, first guess at the structure, which DFT may not use (64 atoms): 22 s on 4 vCPUs (AMD EPYC).", "r²SCAN single point, 3 runs (64 atoms): from 49 s (54 k-points) to 92 s (12 k-points, spin-polarised) on 16 vCPUs (Intel Xeon), summing to 3.2 min.", "r²SCAN single point (64 atoms, 4 k-points): 43 s on 4 vCPUs (Intel Xeon).", "r²SCAN relaxation (64 atoms, 12 k-points, 6 steps): 89 s on 16 vCPUs (Intel Xeon).", "r²SCAN0 relaxation (64 atoms, 4 k-points, 8 steps): 94 s on 32 vCPUs (AMD EPYC).", "r²SCAN single point with band energies, 2 runs (64 atoms, 12 k-points): 63 s (bands at 20 k-points) and 72 s (bands at 39 k-points) on 16 vCPUs (Intel Xeon).", "r²SCAN0 single point with band energies (64 atoms, 8 k-points, bands at 1 k-point): 86 s on 32 vCPUs (AMD EPYC).", "Together these used 3.5 vCPU-hours."]}}